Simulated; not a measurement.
{"formula": "SrAgBr2Cl", "space_group": "P2_1/m", "property": "spin–orbit splittings at the band edges", "method": {"name": "r²SCAN with spin–orbit coupling", "program": "dft", "known_error": "In our tests on 11 semiconductors with no atom heavier than tellurium, r²SCAN's split-off energies were typically 5% under the measured ones (in Carrier and Wei, arXiv:cond-mat/0403409), while its gaps are usually too narrow, and its spin splittings have had only one test against measurement (Sakano et al., arXiv:1205.3005)."}, "notes": ["The bands, and so the gap, were made self-consistent with spin–orbit coupling, with no atom moved.", "The crystal has an inversion, which with time reversal keeps every level twofold, so no band's spins are split.", "The remaining notes are on the crystal's structure and ground state.", "r²SCAN+rVV10 puts Cu's and Ag's filled d levels too high, so such a compound's gap is typically 1 to 2 eV too narrow, and can close."], "caution": "The crystal's structure or ground state is in some doubt; see the notes after the results.", "values": {"r²SCAN_gap_without_the_coupling_eV": 2.76, "r²SCAN_gap_with_the_coupling_eV": 2.74, "valence_top_at": "Γ", "conduction_bottom_at": "Γ", "valence_spin_splitting_meV": 0, "valence_spin_splitting_coefficient_α_eV_Å": 0, "conduction_spin_splitting_meV": 0, "conduction_spin_splitting_coefficient_α_eV_Å": 0}, "structure": {"cell": {"a": 7.837, "b": 4.435, "c": 8.192, "beta": 88.03}, "sites": [["Ag", "2e", 0.1042, 0.25, -0.0759], ["Sr", "2e", 0.732, 0.25, 0.5891], ["Br", "2e", 0.7209, 0.25, 0.9694], ["Br", "2e", 1.0158, 0.25, 0.3142], ["Cl", "2e", 0.3637, 0.25, 0.6232]], "relaxed_in": "r²SCAN+rVV10", "starting_structure": "a calculated one from the Alexandria database"}, "ground_state": {"method": "r²SCAN+rVV10", "program": "dft", "energy_above_hull_meV_per_atom": 85, "magnetic_order": "none"}, "notes_on_the_results": {"notes": ["Without the coupling, neither edge is a threefold level that lies clear of the other bands, so no split-off energy is given.", "The remaining notes are on the crystal's structure and ground state.", "The crystal's relaxation moved far from the starting structure."]}, "run_times": {"this_property": ["r²SCAN single point, 2 runs (10 atoms): 8 s (36 k-points) and 18 s (144 k-points) on 4 vCPUs (Intel Xeon).", "r²SCAN single point with band energies (10 atoms, 36 k-points, bands at 84 k-points): 11 s on 16 vCPUs (Intel Xeon).", "r²SCAN single point with band energies (10 atoms, 36 k-points, bands at 5 k-points): 9 s on 4 vCPUs (Intel Xeon).", "r²SCAN+SOC single point with band energies (10 atoms, 36 k-points, with a search for the band edges over many further k-points): 14 s on 16 vCPUs (Intel Xeon).", "Together these used 9.0 vCPU-minutes."]}}